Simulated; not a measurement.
{"formula": "SrCaSnN", "space_group": "Cmcm", "property": "Mössbauer parameters", "of": {"nucleus": "119Sn"}, "method": {"name": "r²SCAN", "program": "dft", "known_error": "In our tests its isomer shifts missed 27 measured ones by 0.12 mm/s on average, and its splittings were typically a quarter off, and too large for tin(II)."}, "notes": ["The parameters are for atoms at rest. Velocities are for the γ ray of 23.87 keV. The splitting has the sign of eQVzz, for the excited level's tabulated quadrupole moment Q of −132 mb (Stone, IAEA, INDC(NDS)-0833, 2021).", "The isomer shift is against CaSnO₃ or SnO₂, from the density at the nucleus by a straight line that is fitted to the measured shifts of 27 sites. How well it ranks similar crystals hasn't been tested.", "Spin–orbit coupling is left out, which can move the gradients at and beside Sn. In our tests it moved some heavy elements' by next to nothing, and Bi's in Bi₂Se₃ by over half."], "structure": {"cell": {"a": 3.7, "b": 21.02, "c": 4.893}, "sites": [["Sr", "4c", 0, 0.1194, 0.25], ["Ca", "4c", 0, 0.2778, 0.25], ["Sn", "4c", 0, 0.4592, 0.25], ["N", "4c", 0, 0.7022, 0.25]], "relaxed_in": "r²SCAN", "starting_structure": "a calculated one, made by putting other elements into a structure from the Materials Project or the Crystallography Open Database and relaxing it with the learned potential PET-OMat"}, "values": {"sites": {"Sn": {"isomer_shift_mm_per_s": 2.27, "quadrupole_splitting_mm_per_s": 0.73, "Vzz_1e21_V_per_m2": -8.03, "asymmetry": 0.79, "Vzz_axis": "along b"}}}, "ground_state": {"method": "r²SCAN", "program": "dft", "energy_above_hull_meV_per_atom": 38, "magnetic_order": "none"}, "notes_on_the_results": {"notes": ["By Löwdin's projections, Sn's valence shell holds 1.43 s and 2.69 p electrons, of which the p orbital along the axis of Vzz holds 0.96 electrons, and the two across it 0.86 each on average. These counts move charge from anions to cations, so they compare only between sites with like neighbours, and to about 0.03 electron. In our tests an imbalance of under 0.2 electron followed the gradient poorly. In a few test crystals an s electron was worth about +3.6 mm/s of shift, and a p electron −0.4."]}, "run_times": {"this_property": ["r²SCAN single point with electric field gradients, 2 runs (8 atoms): 9 s (1,188 k-points) and 13 s (2,160 k-points) on 16 vCPUs (AMD EPYC).", "r²SCAN single point (8 atoms, 450 k-points): 25 s on 4 vCPUs (AMD EPYC).", "Together these used 7.5 vCPU-minutes."]}}